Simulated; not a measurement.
{"formula": "NiAl", "space_group": "Pm-3m", "property": "core-level shift in X-ray photoemission", "of": {"line": "Al 2p", "reference": "aluminium, in space group 225"}, "method": {"name": "r²SCAN without spin–orbit coupling, with a core electron lifted to the Fermi level on one atom in a supercell of 32 atoms, and the valence electrons relaxed (ΔSCF). Our own script subtracts the reference crystal's result", "program": "VASP 6.6.1", "known_error": "In our tests on 43 lines of metals it missed the measured shifts by 0.3 eV on average, and Pd's and Pt's in intermetallics were about 0.6 too high."}, "notes": ["A positive shift is a higher binding energy than the reference's. The initial-state part is from the level's depth in the ground state, and the screening part is positive where the hole is screened less well than in the reference. Satellites, vibrations and surfaces are left out.", "The level's depth is from the crystal's own cell, and the screening part from two runs of the supercell with the same settings, with the hole and without. There the hole's atom is a species of its own, and the others may have softer PAW files.", "The reference was calculated at its measured structure."], "caution": "The crystal's structure or ground state is in some doubt; see the notes after the results.", "values": {"binding_energy_from_the_fermi_level_eV": 72.41, "binding_energy_shift_eV": -0.29, "initial_state_part_eV": -0.73, "screening_part_eV": 0.44, "counted_from": "the Fermi level", "reference_counted_from": "the Fermi level"}, "structure": {"cell": {"a": 2.863}, "sites": [["Ni", "1a", 0, 0, 0], ["Al", "1b", 0.5, 0.5, 0.5]], "relaxed_in": "r²SCAN", "starting_structure": "a measured one from the Crystallography Open Database"}, "ground_state": {"method": "r²SCAN", "program": "our DFT code", "energy_above_hull_meV_per_atom": 0, "magnetic_order": "none"}, "notes_on_the_results": {"notes": ["The remaining notes are on the crystal's structure and ground state.", "Learned potentials relaxed some other structures of this formula and put them higher, and DFT didn't calculate them, so one may still be lower."]}, "run_times": {"this_property": ["VASP, r²SCAN ground state with its core levels, 2 runs: 12 s (1 atom, 23×23×23 k-mesh) and 19 s (2 atoms, 9,826 k-points) on 16 vCPUs (AMD EPYC).", "VASP, r²SCAN ΔSCF core-level binding energy from a ground state and a core-hole run, 2 runs (4×4×4 k-mesh): 77 s (27 atoms) and 94 s (32 atoms) on 16 vCPUs (AMD EPYC).", "Together these used 54 vCPU-minutes.", "Its runs, timed or not, include those on its reference."]}}